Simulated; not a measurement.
{"formula": "CeHf3O8", "space_group": "P1", "property": "surface energy and band edges", "of": {"face": "(1 -1 1)", "terminations": ["O, with O at 0.08 Å and O at 0.41 Å beneath it as cut", "2 O, with 2 O at 0.27 Å and CeHf2O at 1.03 Å beneath it as cut"]}, "method": {"name": "r²SCAN on a slab", "program": "dft"}, "notes": ["The cut breaks 10.8 Hf–O (2.09 to 2.26 Å) and 4.3 Ce–O (2.16 to 2.42 Å) bonds per nm², for the two new faces together.", "The slab's two sides differ, so its energy and stress are their means, and any pair of numbers is in the order of the terminations.", "The slab is bare and stoichiometric. A learned potential (PET-OMat) chose its cut.", "The values leave out spin–orbit coupling.", "The remaining notes are on the crystal's structure and ground state.", "The gap in r²SCAN is typically 20 to 30% too narrow, by our tests.", "With spin–orbit coupling a gap in r²SCAN is usually too narrow, so it needn't be nearer the real one than the gap without."], "caution": "Some of these results are doubtful; see the notes after them.", "structure": {"cell": {"a": 5.154, "b": 5.175, "c": 5.311, "alpha": 91.42, "beta": 90.39, "gamma": 91.58}, "sites": [["Ce", "1a", 0, 0, 0], ["Hf", "1a", 0.0246, 0.5139, 0.4563], ["Hf", "1a", 0.4815, 0.5132, 0.9538], ["Hf", "1a", 0.4838, 0.0194, 0.513], ["O", "1a", 0.2192, 0.2694, 0.705], ["O", "1a", 0.244, 0.7559, 0.74], ["O", "1a", 0.2951, 0.7592, 0.2535], ["O", "1a", 0.2996, 0.2706, 0.2233], ["O", "1a", 0.6626, 0.1782, 0.8456], ["O", "1a", 0.7218, 0.6904, 0.6495], ["O", "1a", 0.8116, 0.6293, 0.1434], ["O", "1a", 0.8166, 0.1615, 0.365]], "relaxed_in": "r²SCAN", "starting_structure": "an ordered model of a disordered alloy, made by putting other elements into a structure from the Materials Project or the Crystallography Open Database and relaxing it with the learned potential PET-OMat", "slab": {"atoms": 72, "thickness_A": 18.3, "surface_cell": {"a": 7.2, "b": 7.32, "gamma": 61.5}}}, "values": {"mean_surface_energy_J_per_m2": null, "ionisation_energy_eV": null, "electron_affinity_eV": null}, "ground_state": {"method": "r²SCAN", "program": "dft", "energy_above_hull_meV_per_atom": 56, "magnetic_order": "none"}, "notes_on_the_results": {"notes": ["As cut, the slab has an electric field inside, from a polar cut or from charge that passes between its sides, and it wasn't relaxed. Another termination of this face needn't have one. Such a field tilts a slab's levels, and makes its energy depend on its thickness. So its figures are unreliable, and none is given as a value."], "on_the_method": {"known_error": "None applies, since it gives no value."}}, "run_times": {"this_property": ["The learned potential PET-OMat, first guess at the structure, which DFT may not use (12 atoms): 11 s on 4 vCPUs (AMD EPYC).", "The learned potential PET-OMat, screening and relaxations of candidate slabs, 6 runs (at most 128 atoms): from 94 s (1 face) to 5.2 min (12 faces) on 16 vCPUs, summing to 15 min.", "r²SCAN single point, 18 runs: from 18 s (24 atoms, 48 k-points) to 75 min (72 atoms, 64 k-points, cell with vacuum) on 16 vCPUs, summing to 6.7 h.", "r²SCAN single point, 6 runs (12 atoms): from 28 s to 36 s (both of those: 80 k-points) on 4 vCPUs, summing to 3.2 min.", "r²SCAN single point (144 atoms, 40 k-points, cell with vacuum): 2.8 h on 32 vCPUs (AMD EPYC).", "r²SCAN single point (12 atoms, 1,408 k-points): 17 s on one H100 GPU.", "r²SCAN single point with band energies, 2 runs (12 atoms, bands at 1 k-point): 28 s (48 k-points) and 35 s (72 k-points) on 4 vCPUs (AMD EPYC).", "HSE06 single point with band energies (12 atoms, 72 k-points, bands at 3 k-points): 1.7 min on 16 vCPUs (AMD EPYC).", "Together these used 201 vCPU-hours and 17 s of an H100.", "These runs were for 7 cuts of its faces together."]}}